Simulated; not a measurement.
{"formula": "MgAgAu6", "space_group": "P-6m2", "property": "Mössbauer parameters", "of": {"nucleus": "197Au"}, "method": {"name": "r²SCAN", "program": "dft", "known_error": "Those of linear gold(I) were 11 to 38% too small, and those of square-planar gold(III) up to 1.9 mm/s off, most of all where the measured one is near zero."}, "notes": ["Spin–orbit coupling is left out, which can move the gradients at and beside Au. In our tests it moved some heavy elements' by next to nothing, and Bi's in Bi₂Se₃ by over half.", "Where the asymmetry is near 1, the signs and Vzz's axis say little."], "caution": "Some of these results are doubtful; see the notes after them.", "structure": {"cell": {"a": 5.78, "c": 4.811}, "sites": [["Mg", "1a", 0, 0, 0], ["Ag", "1d", "1/3", "2/3", 0.5], ["Au", "3j", 0.4997, 0.5003, 0], ["Au", "3k", 0.8349, 0.1651, 0.5]], "relaxed_in": "r²SCAN", "starting_structure": "a calculated one from the Alexandria database"}, "values": {"sites": {"Au1": {"isomer_shift_mm_per_s": null, "quadrupole_splitting_mm_per_s": 1.03, "Vzz_1e21_V_per_m2": 9.14, "asymmetry": 0.63, "Vzz_axis": "at right angles to c (towards a neighbouring Mg)"}, "Au2": {"isomer_shift_mm_per_s": null, "quadrupole_splitting_mm_per_s": 0.53, "Vzz_1e21_V_per_m2": 4.5, "asymmetry": 0.81, "Vzz_axis": "along c"}}}, "ground_state": {"method": "r²SCAN", "program": "dft", "energy_above_hull_meV_per_atom": 12, "magnetic_order": "none"}, "notes_on_the_results": {"notes": ["The parameters are for atoms at rest. Velocities are for the γ ray of 77.3 keV. The splitting has the sign of eQVzz, for the ground level's tabulated quadrupole moment Q of +547 mb (Stone, IAEA, INDC(NDS)-0833, 2021). A site's number counts its element's sites in the structure's order.", "At Au1 the isomer shift comes out as +0.69 mm/s.", "At Au1, a coarser mesh of k-points changes the quadrupole splitting by 0.05 mm/s.", "At Au2 the isomer shift comes out as +0.51 mm/s.", "At Au2, a coarser mesh of k-points changes the quadrupole splitting by 0.03 mm/s.", "By Löwdin's projections in the DFT code, Au1's d orbitals hold 9.79 electrons, and dxy + dx²−y² − (dxz + dyz)/2 − dz² is 0.00, with z along the axis of Vzz; Au2's d orbitals hold 9.79 electrons, and dxy + dx²−y² − (dxz + dyz)/2 − dz² is 0.00, with z along the axis of Vzz. These counts move charge from anions to cations, so they compare only between sites with like neighbours, and to about 0.03 electron. A positive imbalance makes Vzz more positive, but uneven p orbitals, which aren't counted, often outweigh it.", "The isomer shift is against a source in Pt, from the density at the nucleus by a straight line that is fitted to the measured shifts of 12 sites. It misses those by nearly a fifth of their range, so the shift isn't given as a value."]}, "run_times": {"this_property": ["r²SCAN single point with electric field gradients (8 atoms, 3,332 k-points): 2.2 min on 4 vCPUs (Intel Xeon).", "r²SCAN single point with electric field gradients on a coarser k-mesh as a check (8 atoms, 1,573 k-points): 57 s on 4 vCPUs (Intel Xeon).", "r²SCAN single point (8 atoms, 891 k-points): 32 s on 4 vCPUs (AMD EPYC).", "Together these used 15 vCPU-minutes."]}}